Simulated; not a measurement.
{"title": "On fluorinated β-Ga₂O₃(010), with 11.6 F per nm², AlCl(CH₃)₂ hands one CH₃ to one Ga atom that has 2 already, and leaves with one of the surface's halogen atoms", "sort": "barrier of a ligand exchange", "process": "A model of a step in thermal atomic layer etching. Materials and reagents are varied systematically, so this pair needn't be a known or workable etch.", "equation": "F* + AlCl(CH₃)₂ → CH₃* + AlFCl(CH₃)", "notation": "A star marks what is bound to the surface. Each gas is the one written molecule, though some would condense or form dimers, as those of Al and Ga do strongly.", "surface": "fluorinated β-Ga₂O₃(010), with 11.6 F per nm². The reacting atom is one of the top Ga atoms, chosen for its bonds to F. Before any exchange it has 3 F and 2 O as neighbours, of which no F is terminal. Only paths that hand the ligand to that atom were searched. It already carries 2 CH₃ in place of as many of the surface's F, in the lowest form that a search with the potential and DFT's relaxations found. That state may be metastable, since the learned potential met a form 1.60 eV below its own lowest, in which a ligand was no longer bonded to the reacting atom, and which DFT didn't calculate. Before this step the metal atom has already moved 2.8 Å from its site.", "series": [{"series": "On fluorides and fluorinated surfaces, AlCl(CH₃)₂ hands one CH₃ to a metal atom that has 2 already, and leaves with one of the surface's halogen atoms", "what_changes": "the surface", "here": "fluorinated β-Ga₂O₃(010), with 11.6 F per nm²"}, {"series": "On fluorinated β-Ga₂O₃(010), with 11.6 F per nm², AlCl(CH₃)₂ hands one CH₃ after another to one Ga atom", "what_changes": "the number that the atom has already", "here": 2}], "method": {"slab": "The slab was cut from the bulk crystal, with 6 planes, of which the lowest 2 are held. Some of the top layer's O were each exchanged for two F, at places that were sought with the learned potential PET-MAD and ranked in r²SCAN+rVV10. Its back has the same ending, which is held too. For this record DFT relaxed all but the 48 held atoms of the slab's 142 (Ga₄₈C₂H₆O₅₆F₃₀), in a periodic cell of 11.59 by 12.21 Å at 104° (1.37 nm²) that is 27.5 Å high.", "dft": "Plane-wave PAW DFT, with a cutoff of 570 eV (around which the plane waves fade out), the Γ point alone, Gaussian smearing of 0.02 eV and a dipole correction. Each gas is one molecule in a box, at the same cutoff. Structures were converged on r²SCAN+rVV10's own forces, to 0.03 eV/Å unless a doubt says otherwise, by our optimiser, in which a learned potential only chooses the next point. Each energy is then a single point with a search for lower electronic states, magnetic ones included. The values in HSE06-D3(BJ), rev-vdW-DF2, RPBE and ωB97M-V are such single points on r²SCAN+rVV10's structures, and not those methods' own minima or saddles. RPBE has no dispersion term, so can put a state that dispersion binds, as it does a large adsorbed molecule, far too high.", "search": "Paths were searched with the potential PET-MAD (PET-MAD-S 1.6, learned from r²SCAN without spin), with D3(BJ) added. From 32 choices of reacting atoms it relaxed 374 poses with the bonds half made, tried to climb from 60 of them to saddles, and drove the bonds from 30 other starts, and found 27 paths, repeats included. The choices were of these sorts: Al goes to a bridging F of the same Ga atom; Al goes to a terminal F that isn't bonded to that Ga atom; Al goes to a bridging F that isn't bonded to that Ga atom. 3 of the lowest paths were then tried in the DFT run that was kept. A path, or another reaction altogether, may exist. Where a path's products lie above its saddle, it was ranked mostly by their energy in the potential.", "warnings": "The optimiser's points go through the program's interface for dynamics, which can warn of a trajectory's energy whenever the search jumps to an unrelated structure. A real change of electronic state at a given structure shows against its single point, and is then listed as a doubt."}, "known_errors": ["This sort missed our check against the temperatures at which chlorosilanes begin to exchange Cl for F on fluoride powders, which tests only an order. Over 14 cases, the path's highest point over the free reagent in r²SCAN+rVV10 put 16 of 22 like pairs (73%) in the measured order, where the mark was 75% and chance gives 50%. No other reagent or sort of surface was tested. Si(CH₃)₄, which doesn't react, lay above SiCl₄ on 5 of the 5 fluorides that have both values, where the mark was 5 of 6. No single step's measured barrier was found.", "A search with twice the effort and another seed led DFT to a highest saddle or a product over 0.1 eV lower in 8 of 28 repeated cases (by up to 1.19 eV), and to another sort of outcome in 3. On bare oxides alone, it found a lower one in 4 of 7. A finer k-mesh changed 14 cases' energies by 0.003 eV on average (0.4% of their mean size), and by at most 0.01.", "Molecules and crystals passed our check of the changes between like cases, against measured or tabulated enthalpies, which include the vibrations that these energies lack. r²SCAN+rVV10's mean errors, with their shares of the enthalpies' mean size, were 0.17 eV (5%) for 19 sublimations of halides, 0.10 eV (9%) for 13 gaseous dimers and adducts, 0.31 eV (33%) for 9 gas reactions that each exchange two to four F for Cl (half of it from InF₃ alone) and 0.33 eV (35%) for 4 reactions that form gaseous acetylacetonates. In the first two groups its values mostly lie above the enthalpies. On r²SCAN+rVV10's structures the four shares were 4, 8, 50 and 52% in HSE06-D3(BJ); 11, 10, 39 and 46% in rev-vdW-DF2; 43, 42, 41 and 53% in RPBE; 4, 5, 35 and 24% in ωB97M-V.", "Energies are electronic ones, extrapolated to no smearing, with no zero-point, thermal or entropy terms and no spin–orbit coupling. They hold for this slab and coverage, and the slab's size wasn't varied for this case.", "No deeper bound state was searched for in this case."], "doubts": ["Some of these results are doubtful; see the notes after them."], "reacting_bonds": {"where_the_product's_search_began": "Al goes to a bridging F of the same Ga atom", "bonds_to_form": ["C145–Ga124", "Al143–F129"], "bonds_to_break": ["Al143–C145"], "bonds_free_to_break_or_stay": ["F129–Ga124"]}, "outcome": "No path for this step was found, so the barrier is unknown. The search ended thus: “The path has a hump, at which no saddle was found.” The product is the lowest that a separate search with the potential found, relaxed by DFT.", "values": [{"quantity": "barrier", "definition": "No path was found.", "eV": null}, {"quantity": "adsorption energy", "definition": "The energy of the adsorbed complex less that of the reactants apart. It's negative where the gas binds. That state is a chemically bound adduct, with Al143–F130 formed. Only places near the reacting sites were searched.", "eV": {"HSE06-D3(BJ)": -1.89, "rev-vdW-DF2": -1.56, "RPBE": -0.05, "ωB97M-V": -2.01}}, {"quantity": "reaction energy, with further reactions"}], "notes": ["DFT also converged a saddle of a proposed path, at -0.33 eV from the reactants apart, which isn't on the path that is given."], "states": {"about": "All of these are r²SCAN+rVV10's, unless a key names another method. An atom's number is its place in the cell, and a bonded neighbour is any atom within about 1.3 times the sum of the covalent radii, which at a saddle can be a mere contact. Energies count from the surface before the step, with any arriving gas far away. Stiff vibrations are the harmonic ones above 1300 cm⁻¹, of the atoms around the reacting bonds alone. A slab's gap and edges are those of the whole thin slab at its k-points, surface states and underside included, so they aren't the material's own. Where a molecule has no bound empty level, its LUMO is a state of its box. The dipole is the whole cell's, and is positive where its positive end is on top.", "in_order": [{"state": "the surface before the step", "is": "a minimum", "lengths_Å": {"F129–Ga124": 2.09}, "bonded_neighbours_Å": {"Ga124": "C135 1.92, C139 1.92, F129 2.09, F132 2.25, O115 2.37", "F129": "Ga126 1.81, Ga124 2.09"}, "bader_charges_e": {"Ga124": 1.49, "F129": -0.75}, "gap_eV": {"r²SCAN+rVV10": 2.09, "HSE06-D3(BJ)": 2.98}, "band_edges_from_the_vacuum_eV": {"r²SCAN+rVV10": {"highest_filled": -7.67, "lowest_empty": -5.58}, "HSE06-D3(BJ)": {"highest_filled": -8.25, "lowest_empty": -5.27}}, "dipole_e_Å": -0.06}, {"state": "the arriving gas", "is": "a molecule of AlC₂H₆Cl", "lengths_Å": {"Al143–C145": 1.94}, "stiff_vibrations_per_cm": [1443, 1444, 3025, 3088, 3107], "bonded_neighbours_Å": {"Al143": "C149 1.94, C145 1.94, Cl144 2.11", "C145": "H146 1.09, H148 1.09, H147 1.09, Al143 1.94"}, "bader_charges_e": {"Al143": 2.36, "C145": -0.77}, "homo_lumo_gap_eV": {"r²SCAN+rVV10": 5.82, "HSE06-D3(BJ)": 6.49}}, {"state": "the adsorbed complex", "is": "a minimum off the path, the lowest that was found with the gas whole, which may lie at another site", "lengths_Å": {"Al143–C145": 1.93, "Al143–F130": 1.87, "Cl144–Ga100": 2.44}, "stiff_vibrations_per_cm": [1427, 1444, 3016, 3075, 3147], "bonded_neighbours_Å": {"Ga100": "O114 1.91, O104 1.93, O88 1.93, O108 2.04, O76 2.07, Cl144 2.44", "F130": "Ga127 1.82, Al143 1.87", "Al143": "F130 1.87, C145 1.93, C149 1.94, Cl144 2.36", "Cl144": "Al143 2.36, Ga100 2.44", "C145": "H148 1.09, H146 1.09, H147 1.10, Al143 1.93"}, "bader_charges_e": {"F130": -0.82, "Al143": 2.42, "Cl144": -0.75, "C145": -0.76, "sum over the atoms from the gas": 0.19}, "gap_eV": {"r²SCAN+rVV10": 1.88, "HSE06-D3(BJ)": 2.82}, "dipole_e_Å": 0.25, "other_bonds_since_the_reactants": "Ga100–Cl144 and F130–Al143 formed"}, {"state": "the surface after the step", "is": "a minimum", "lengths_Å": {"C145–Ga124": 1.92}, "stiff_vibrations_per_cm": [1436, 1449, 3034, 3126, 3144], "bonded_neighbours_Å": {"Ga124": "C145 1.92, C135 1.92, F132 1.96", "C145": "H147 1.09, H148 1.09, H146 1.09, Ga124 1.92"}, "bader_charges_e": {"Ga124": 1.42, "C145": -0.42}, "gap_eV": {"r²SCAN+rVV10": 2.66, "HSE06-D3(BJ)": 3.61}, "band_edges_from_the_vacuum_eV": {"r²SCAN+rVV10": {"highest_filled": -7.22, "lowest_empty": -4.55}, "HSE06-D3(BJ)": {"highest_filled": -7.84, "lowest_empty": -4.23}}, "dipole_e_Å": 0.72, "other_bonds_since_the_reactants": "Ga126–C139 formed, and O115–Ga124 and Ga124–C139 parted"}, {"state": "the leaving gas", "is": "a molecule of AlCH₃ClF", "lengths_Å": {"Al143–F129": 1.64}, "bonded_neighbours_Å": {"F129": "Al143 1.64", "Al143": "F129 1.64, C149 1.92, Cl144 2.09"}, "bader_charges_e": {"F129": -0.89, "Al143": 2.44}, "homo_lumo_gap_eV": {"r²SCAN+rVV10": 6.88, "HSE06-D3(BJ)": 7.41}}]}, "structures": {"about": "Positions in Å of the reacting groups and the atoms that hold them, with the vacuum along +z. The minima and saddles are r²SCAN+rVV10's. The slab is periodic in its plane, so two bonded atoms may be printed a cell apart.", "the surface before the step": "O115 2.62 1.94 14.94; Ga124 2.67 1.93 17.31; Ga126 2.85 -0.08 14.89; F129 2.33 -0.02 16.62; F132 3.28 3.96 16.57; C135 0.90 2.45 17.85; C139 4.51 1.56 17.77", "the surface after the step": "O115 2.60 2.05 14.89; Ga124 4.09 2.84 18.00; Ga126 2.98 -0.01 15.01; F132 3.90 4.00 16.43; C135 2.32 2.99 18.72; C139 3.47 0.21 16.89; C145 5.99 2.63 18.12; H146 6.44 3.58 18.42; H147 6.26 1.86 18.85; H148 6.37 2.33 17.14"}, "notes_on_the_results": {"doubts": ["By the surface after the step, Ga124–C139 parted too. The equation doesn't show that, and the energies include it."]}, "run_times": ["search for low forms with the learned potential PET-MAD and D3(BJ), 3 runs (139 to 145 atoms): 1,226 to 1,985 s each on 16 vCPUs (AMD EPYC).", "r²SCAN+rVV10 relaxation, with the learned potential PET-MAD choosing the steps, 17 runs (136 to 152 atoms): 47 to 572 s each on 16 vCPUs (AMD EPYC, Intel Xeon).", "r²SCAN+rVV10 single point, with a search for lower electronic states, 17 runs (136 to 152 atoms): 73 to 358 s each on 16 vCPUs (AMD EPYC, Intel Xeon, Intel Xeon Platinum 8259CL).", "search for a molecule's low forms with the learned potential OrbMol-v2, 2 runs (7 to 10 atoms): 16 to 21 s each on 8 vCPUs (AMD EPYC).", "search for the step's paths with the learned potential PET-MAD and D3(BJ), 2 runs (152 atoms): 6,662 to 11,395 s each on 16 vCPUs (AMD EPYC, Intel Xeon).", "r²SCAN+rVV10 relaxation of a molecule in the DFT code, with the learned potential PET-MAD choosing the steps, 3 runs (7 to 10 atoms): 19 to 56 s each on 8 vCPUs (AMD EPYC, Intel Xeon).", "r²SCAN+rVV10 single point of a molecule in the DFT code, with a search for lower electronic states, 5 runs (7 to 10 atoms): 25 to 54 s each on 8 vCPUs (AMD EPYC, Intel Xeon).", "r²SCAN+rVV10 search for saddles and their ends in the DFT code, with the learned potential PET-MAD choosing the steps, 2 runs (152 atoms): 12,148 to 13,457 s each on 16 vCPUs (AMD EPYC, Intel Xeon).", "search for the lowest product with the learned potential PET-MAD and D3(BJ) (152 atoms): 589 s on 16 vCPUs (AMD EPYC).", "rev-vdW-DF2 single point of a molecule in the DFT code, with a search for lower electronic states, 4 runs (7 to 10 atoms): 18 to 37 s each on 8 vCPUs (AMD EPYC).", "RPBE single point of a molecule in the DFT code, with a search for lower electronic states, 4 runs (7 to 10 atoms): 11 to 24 s each on 8 vCPUs (AMD EPYC, AMD EPYC 9755).", "HSE06-D3(BJ) single point of a molecule in the DFT code, with a search for lower electronic states, 4 runs (7 to 10 atoms): 32 to 42 s each on 8 vCPUs (AMD EPYC).", "ωB97M-V single point of a molecule in the DFT code, with a search for lower electronic states, 2 runs (7 to 10 atoms): 50 to 151 s each on 8 vCPUs (AMD EPYC, Intel Xeon).", "rev-vdW-DF2 single point, with a search for lower electronic states, 6 runs (136 to 152 atoms): 44 to 147 s each on 16 vCPUs (AMD EPYC, AMD EPYC 9755).", "RPBE single point, with a search for lower electronic states, 6 runs (136 to 152 atoms): 32 to 100 s each on 16 vCPUs (AMD EPYC, AMD EPYC 9755, Intel Xeon, Intel Xeon Platinum 8488C).", "HSE06-D3(BJ) single point, with a search for lower electronic states (142 atoms): 736 s on 16 vCPUs (AMD EPYC 9755).", "ωB97M-V single point, with a search for lower electronic states, 4 runs (142 to 152 atoms): 35 to 50 s each on one H100.", "HSE06-D3(BJ) single point, with a search for lower electronic states, 3 runs (145 to 152 atoms): 19 to 27 s each on one H100.", "r²SCAN+rVV10 force constants by finite differences in the DFT code, 4 runs (142 to 152 atoms): 833 to 1,601 s each on 16 vCPUs (AMD EPYC, AMD EPYC 9755, Intel Xeon 6975P-C).", "r²SCAN+rVV10 force constants by finite differences in the DFT code, 2 runs (7 to 10 atoms): 127 to 255 s each on 8 vCPUs (AMD EPYC, AMD EPYC 9755).", "HSE06-D3(BJ) single point, with a search for lower electronic states, 2 runs (136 to 142 atoms): 14 to 17 s each on one H200.", "ωB97M-V single point, with a search for lower electronic states, 2 runs (136 to 142 atoms): 37 to 46 s each on one H200.", "r²SCAN+rVV10 relaxation of a molecule in the DFT code, with the learned potential OrbMol-v2 choosing the steps, 2 runs (7 to 10 atoms): 19 to 20 s each on 16 vCPUs (AMD EPYC).", "a run of the DFT code that needed more memory, 2 runs (7 to 10 atoms): 33 to 47 s each on 8 vCPUs (AMD EPYC).", "ωB97M-V single point of a molecule in the DFT code, with a search for lower electronic states, 2 runs (7 to 10 atoms): 16 to 17 s each on one H200."]}